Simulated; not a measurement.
{"formula": "Ba2Pt3IrO12", "space_group": "C2/m", "property": "plasma frequency and Fermi velocity", "method": {"name": "r²SCAN", "program": "The DFT code and BoltzTraP2 26.3.1", "known_error": "In our tests on 28 metals, its plasma frequencies missed the measured ones by 13% in the median and were mostly too high, most of all in the magnets Fe and FeSn, at 1.7 and 2.6 times the measured."}, "notes": ["BoltzTraP2 interpolated the bands from 595 irreducible k-points. The sums over the Fermi surface are at 300 K, without spin–orbit coupling. The plasma frequency is Drude's, unscreened. All electrons are taken to have one mean free path λ, which isn't calculated. Correlations that make electrons heavier are left out.", "These are the figures of the magnetic order that is given, and can change much with that order.", "The remaining notes are on the crystal's structure and ground state.", "Without a U, r²SCAN can turn an insulating oxide or halide with moments into a metal.", "r²SCAN can give a metal moments that are too large, or that the real one lacks, and can choose the wrong order."], "caution": "The crystal's structure or ground state is in some doubt; see the notes after the results.", "structure": {"cell": {"a": 12.125, "b": 7.01, "c": 7.044, "beta": 124.74}, "sites": [["Ba", "4i", 0.38, 0, 0.6271], ["Pt", "2a", 0, 0, 0], ["Pt", "4e", 0.25, 0.25, 0], ["Ir", "2c", 0, 0, 0.5], ["O", "4i", 0.0819, 0, 0.3399], ["O", "4i", 0.3321, 0, 0.039], ["O", "8j", 0.1096, 0.2181, 0.6722], ["O", "8j", 0.1378, 0.1976, 0.1152]], "relaxed_in": "r²SCAN", "starting_structure": "a calculated one from the Alexandria database"}, "values": {"plasma_frequency_eV": 1.36, "rms_fermi_velocity_1e5_m_per_s": 1.93, "resistivity_times_mean_free_path_1e-16_ohm_m2": 56.4, "lowest_plasma_frequency_eV": 0.61, "highest_plasma_frequency_eV": 1.85, "resistivity_times_mean_free_path_along_best_axis_1e-16_ohm_m2": 33.1, "resistivity_times_mean_free_path_along_worst_axis_1e-16_ohm_m2": 190, "spin_polarisation_of_current_percent": 17}, "ground_state": {"method": "r²SCAN", "program": "dft", "energy_above_hull_meV_per_atom": 46, "magnetic_order": "ferromagnetic", "kind_of_order_is_decided_in_this_method": false}, "notes_on_the_results": {"notes": ["The plasma frequency is 1.85 eV along b, 1.33 at 2° from a and 0.61 at 2° from the normal to the ab plane, with a root mean square of 1.36.", "The resistivity times λ is 33.1 × 10⁻¹⁶ Ω m² along b, 56.2 at 5° from a and 190 at 5° from the normal to the ab plane, with a harmonic mean of 56.4.", "The mean plasma frequency is 1.04 eV for the majority spin and 0.88 eV for the minority spin, which add in squares. In these sums the two spins have 0.15 and 0.11 states per eV and atom, with root-mean-square velocities of 1.93 and 1.93 × 10⁵ m/s. With one relaxation time, the current's spin polarisation is 17%, in favour of the majority spin.", "The remaining notes are on the crystal's structure and ground state.", "The crystal's relaxation began in space group R-3m with 18 atoms in the primitive cell, and didn't keep that symmetry.", "The magnetic order is undecided, since the lowest states are too close to rank with confidence.", "Spin–orbit coupling takes the ground state's density of states at the Fermi level from 0.26 to 0.40 per eV per atom."]}, "run_times": {"this_property": ["r²SCAN single point with band energies, 5 runs (18 atoms, 392 k-points, spin-polarised): from 49 s (bands at 88 k-points) to 94 s (bands at 595 k-points) on 16 vCPUs (AMD EPYC), summing to 6.4 min.", "BoltzTraP2, band interpolation and Boltzmann transport, 3 runs (18 atoms, 12 bands): from 4 s (256 irreducible k-points) to 5 s (595 irreducible k-points) on 4 vCPUs (Intel Xeon), summing to 14 s.", "Together these used 1.7 vCPU-hours."]}}